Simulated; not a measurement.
{"series": "The ions of MCp(NH2)2, in the gas", "what_changes": "the central atom, M", "about": "These values are gathered from the members' own records, and the series may have further members that aren't given here. A pair of members is compared in the methods that have both. The methods disagree on it if two put it in opposite orders, each by more than any stated margin, and it's otherwise too close to tell if one is within that margin. Signs are counted likewise. A percentage is null where the mean size is within the margin. Agreement between methods doesn't show that they're right.", "quantities": [{"quantity": "the vertical ionisation energy, in eV", "methods_and_checks": ["Single points in PySCF, in a triple-zeta basis with diffuse functions (quadruple zeta for CCSD(T)), on ωB97X-D3(BJ) structures, with a shared spin–orbit shift and, unless the value is vertical, zero-point energy. A member may never have been made. The check that follows covers only the members that are marked as within it. On 24 measured vertical ionisation energies of transition metals' compounds (d⁰ and d¹⁰ halides and oxides, metallocenes and two carbonyls), ωB97M-V is off by a mean of 0.22 eV (2.3%), which passes the limit of 5% that was set beforehand, as do its trends."], "members": [{"member": "TiCp(NH2)2", "ωB97M-V": 6.46, "PBE0-D3(BJ)": 6.33, "r²SCAN-D4": 6.12, "B2GP-PLYP-D3(BJ)": 6.07, "CCSD(T)": 6.2}, {"member": "ZrCp(NH2)2", "ωB97M-V": 5.64, "PBE0-D3(BJ)": 5.65, "r²SCAN-D4": 5.66, "B2GP-PLYP-D3(BJ)": 5.6, "CCSD(T)": 5.68}, {"member": "HfCp(NH2)2", "ωB97M-V": 5.75, "PBE0-D3(BJ)": 5.81, "r²SCAN-D4": 5.9, "B2GP-PLYP-D3(BJ)": 5.76, "CCSD(T)": 5.8}, {"member": "MoCp(NH2)2", "note": "In the reference determinant of CCSD(T), MoCp(NH2)2⁺ at the neutral's structure is a mixture of spins (⟨S²⟩ is 2.27, against 2.00 for a pure triplet), which makes CCSD(T) and B2GP-PLYP-D3(BJ) less sure. The doublet of MoCp(NH2)2 lies too close to its quartet to be sure of its spin. Its own record has more doubts.", "ωB97M-V": 6.34, "PBE0-D3(BJ)": 6.22, "r²SCAN-D4": 6.1, "B2GP-PLYP-D3(BJ)": 6.27, "CCSD(T)": 6.16}], "agreement": {"margin": 0.05, "all methods": {"on_each_member's_sign": {"agree": 4, "disagree": 0}, "on_each_pair's_order": {"agree": 5, "disagree": 1}}, "PBE0-D3(BJ) against ωB97M-V": {"on_each_member's_sign": {"agree": 4, "disagree": 0}, "on_each_pair's_order": {"agree": 6, "disagree": 0}, "mean_difference": -0.045, "mean_absolute_difference_as_percent_of_the_mean_size": 1.3, "mean_absolute_difference_in_changes_between_members_as_percent_of_their_mean_size": 23.0}, "r²SCAN-D4 against ωB97M-V": {"on_each_member's_sign": {"agree": 4, "disagree": 0}, "on_each_pair's_order": {"agree": 5, "disagree": 0, "too_close_to_tell": 1}, "mean_difference": -0.102, "mean_absolute_difference_as_percent_of_the_mean_size": 3.1, "mean_absolute_difference_in_changes_between_members_as_percent_of_their_mean_size": 56.7}, "B2GP-PLYP-D3(BJ) against ωB97M-V": {"on_each_member's_sign": {"agree": 4, "disagree": 0}, "on_each_pair's_order": {"agree": 5, "disagree": 1}, "mean_difference": -0.123, "mean_absolute_difference_as_percent_of_the_mean_size": 2.1, "mean_absolute_difference_in_changes_between_members_as_percent_of_their_mean_size": 40.3}, "CCSD(T) against ωB97M-V": {"on_each_member's_sign": {"agree": 4, "disagree": 0}, "on_each_pair's_order": {"agree": 5, "disagree": 0, "too_close_to_tell": 1}, "mean_difference": -0.0875, "mean_absolute_difference_as_percent_of_the_mean_size": 2.2, "mean_absolute_difference_in_changes_between_members_as_percent_of_their_mean_size": 37.7}}}, {"quantity": "the adiabatic ionisation energy, in eV", "methods_and_checks": ["Single points in PySCF, in a triple-zeta basis with diffuse functions (quadruple zeta for CCSD(T)), on ωB97X-D3(BJ) structures, with a shared spin–orbit shift and, unless the value is vertical, zero-point energy. A member may never have been made. Each ion has the lowest form that any start reached. Other isomers weren't searched for, and may lie lower. The check that follows covers only the members that are marked as within it. On 23 measured adiabatic ionisation energies of transition metals' compounds (small oxides, carbonyls, Cp compounds and three monofluorides), ωB97M-V is off by a mean of 0.22 eV (2.9%), which passes the limit of 5% that was set beforehand, as do its trends."], "members": [{"member": "TiCp(NH2)2", "ωB97M-V": 6.36, "PBE0-D3(BJ)": 6.23, "r²SCAN-D4": 6.07, "B2GP-PLYP-D3(BJ)": 6.04, "CCSD(T)": 6.14}, {"member": "ZrCp(NH2)2", "ωB97M-V": 5.6, "PBE0-D3(BJ)": 5.57, "r²SCAN-D4": 5.6, "B2GP-PLYP-D3(BJ)": 5.56, "CCSD(T)": 5.64}, {"member": "HfCp(NH2)2", "ωB97M-V": 5.47, "PBE0-D3(BJ)": 5.52, "r²SCAN-D4": 5.59, "B2GP-PLYP-D3(BJ)": 5.5, "CCSD(T)": 5.56}, {"member": "MoCp(NH2)2", "note": "The doublet of MoCp(NH2)2 lies too close to its quartet to be sure of its spin. Its own record has more doubts.", "ωB97M-V": 5.99, "PBE0-D3(BJ)": 5.88, "r²SCAN-D4": 5.81, "B2GP-PLYP-D3(BJ)": 5.79, "CCSD(T)": 5.89}], "agreement": {"margin": 0.05, "all methods": {"on_each_member's_sign": {"agree": 4, "disagree": 0}, "on_each_pair's_order": {"agree": 5, "disagree": 0, "too_close_to_tell": 1}}, "PBE0-D3(BJ) against ωB97M-V": {"on_each_member's_sign": {"agree": 4, "disagree": 0}, "on_each_pair's_order": {"agree": 5, "disagree": 0, "too_close_to_tell": 1}, "mean_difference": -0.055, "mean_absolute_difference_as_percent_of_the_mean_size": 1.4, "mean_absolute_difference_in_changes_between_members_as_percent_of_their_mean_size": 20.3}, "r²SCAN-D4 against ωB97M-V": {"on_each_member's_sign": {"agree": 4, "disagree": 0}, "on_each_pair's_order": {"agree": 5, "disagree": 0, "too_close_to_tell": 1}, "mean_difference": -0.0875, "mean_absolute_difference_as_percent_of_the_mean_size": 2.5, "mean_absolute_difference_in_changes_between_members_as_percent_of_their_mean_size": 46.1}, "B2GP-PLYP-D3(BJ) against ωB97M-V": {"on_each_member's_sign": {"agree": 4, "disagree": 0}, "on_each_pair's_order": {"agree": 6, "disagree": 0}, "mean_difference": -0.133, "mean_absolute_difference_as_percent_of_the_mean_size": 2.5, "mean_absolute_difference_in_changes_between_members_as_percent_of_their_mean_size": 39.5}, "CCSD(T) against ωB97M-V": {"on_each_member's_sign": {"agree": 4, "disagree": 0}, "on_each_pair's_order": {"agree": 6, "disagree": 0}, "mean_difference": -0.0475, "mean_absolute_difference_as_percent_of_the_mean_size": 1.9, "mean_absolute_difference_in_changes_between_members_as_percent_of_their_mean_size": 35.0}}}, {"quantity": "the adiabatic electron affinity, in eV", "methods_and_checks": ["Single points in PySCF, in a triple-zeta basis with diffuse functions (quadruple zeta for CCSD(T)), on ωB97X-D3(BJ) structures, with a shared spin–orbit shift and, unless the value is vertical, zero-point energy. A member may never have been made. Each ion has the lowest form that any start reached. Other isomers weren't searched for, and may lie lower. The check that follows covers only the members that are marked as within it. On 36 measured adiabatic electron affinities of transition metals' compounds (mostly oxides and carbonyls, with only two halides), ωB97M-V is off by a mean of 0.20 eV (9.8%), which passes the limit of 12% that was set beforehand, as do its trends."], "members": [{"member": "TiCp(NH2)2", "ωB97M-V": 0.0, "PBE0-D3(BJ)": -0.03, "r²SCAN-D4": 0.0, "B2GP-PLYP-D3(BJ)": -0.11, "CCSD(T)": -0.09}, {"member": "ZrCp(NH2)2", "note": "The lowest form found of ZrCp(NH2)2⁻ doesn't hold its electron in ωB97M-V."}, {"member": "HfCp(NH2)2", "note": "The lowest form found of HfCp(NH2)2⁻ doesn't hold its electron in ωB97M-V."}, {"member": "MoCp(NH2)2", "note": "The doublet of MoCp(NH2)2 lies too close to its quartet to be sure of its spin. Its own record has more doubts.", "ωB97M-V": 0.47, "PBE0-D3(BJ)": 0.31, "r²SCAN-D4": 0.32, "B2GP-PLYP-D3(BJ)": 0.48, "CCSD(T)": 0.55}], "agreement": {"margin": 0.05, "all methods": {"on_each_member's_sign": {"agree": 1, "disagree": 0, "too_close_to_tell": 1}, "on_each_pair's_order": {"agree": 1, "disagree": 0}}, "PBE0-D3(BJ) against ωB97M-V": {"on_each_member's_sign": {"agree": 1, "disagree": 0, "too_close_to_tell": 1}, "on_each_pair's_order": {"agree": 1, "disagree": 0}, "mean_difference": -0.095, "mean_absolute_difference_as_percent_of_the_mean_size": 40.4, "mean_absolute_difference_in_changes_between_members_as_percent_of_their_mean_size": 27.7}, "r²SCAN-D4 against ωB97M-V": {"on_each_member's_sign": {"agree": 1, "disagree": 0, "too_close_to_tell": 1}, "on_each_pair's_order": {"agree": 1, "disagree": 0}, "mean_difference": -0.075, "mean_absolute_difference_as_percent_of_the_mean_size": 31.9, "mean_absolute_difference_in_changes_between_members_as_percent_of_their_mean_size": 31.9}, "B2GP-PLYP-D3(BJ) against ωB97M-V": {"on_each_member's_sign": {"agree": 1, "disagree": 0, "too_close_to_tell": 1}, "on_each_pair's_order": {"agree": 1, "disagree": 0}, "mean_difference": -0.05, "mean_absolute_difference_as_percent_of_the_mean_size": 25.5, "mean_absolute_difference_in_changes_between_members_as_percent_of_their_mean_size": 25.5}, "CCSD(T) against ωB97M-V": {"on_each_member's_sign": {"agree": 1, "disagree": 0, "too_close_to_tell": 1}, "on_each_pair's_order": {"agree": 1, "disagree": 0}, "mean_difference": -0.005, "mean_absolute_difference_as_percent_of_the_mean_size": 36.2, "mean_absolute_difference_in_changes_between_members_as_percent_of_their_mean_size": 36.2}}}, {"quantity": "the peak of the total cross section for ionisation by electrons, in Å²", "methods_and_checks": ["The binary-encounter-Bethe (BEB) model, on PySCF's Hartree–Fock orbitals with its threshold moved to DFT's ionisation energy, or on G₀W₀'s levels from ωB97X-D3(BJ). Both have core potentials beyond Ne. On 1 measured peak cross section of a transition metal's compound, BEB on Hartree–Fock's levels is off by 0.30 Å² (2.0%), but that is too few to judge."], "members": [{"member": "TiCp(NH2)2", "BEB on Hartree–Fock's levels": 19.7, "BEB on G₀W₀'s levels": 22.5}, {"member": "ZrCp(NH2)2", "BEB on Hartree–Fock's levels": 21.1, "BEB on G₀W₀'s levels": 24.1}, {"member": "HfCp(NH2)2", "BEB on Hartree–Fock's levels": 21.0, "BEB on G₀W₀'s levels": 23.9}, {"member": "MoCp(NH2)2", "note": "The doublet of MoCp(NH2)2 lies too close to its quartet to be sure of its spin. ", "BEB on Hartree–Fock's levels": 21.1, "BEB on G₀W₀'s levels": 25.1}], "agreement": {"BEB on G₀W₀'s levels against BEB on Hartree–Fock's levels": {"on_each_member's_sign": {"agree": 4, "disagree": 0}, "on_each_pair's_order": {"agree": 5, "disagree": 0, "too_close_to_tell": 1}, "mean_difference": 3.17, "mean_absolute_difference_as_percent_of_the_mean_size": 15.3, "mean_absolute_difference_in_changes_between_members_as_percent_of_their_mean_size": 86.0}}}, {"quantity": "the mean static electronic polarisability, in Å³", "methods_and_checks": ["ωB97M-V without its VV10 term, in PySCF, with all electrons in x2c-TZVPPall and diffuse functions. The polarisability is the electronic part alone, from the dipole in small static fields. The check that follows covers only the members that are marked as within it. On 16 measured polarisabilities (of hydrides, halides, three metallocenes and OsO4), ωB97M-V is off by a mean of 0.31 Å³ (3.6%), which passes the limit of 6% that was set beforehand, as do its trends."], "members": [{"member": "TiCp(NH2)2", "ωB97M-V": 15.6}, {"member": "ZrCp(NH2)2", "ωB97M-V": 17.4}, {"member": "HfCp(NH2)2", "ωB97M-V": 17.7}, {"member": "MoCp(NH2)2", "note": "The doublet of MoCp(NH2)2 lies too close to its quartet to be sure of its spin. ", "ωB97M-V": 17.1}]}]}